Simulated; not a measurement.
{"formula": "NaCuNiF6", "space_group": "P-31c", "property": "electric field gradients and quadrupole couplings", "method": {"name": "r²SCAN+U (U = 3 eV on Cu and 2.4 eV on Ni)", "program": "our DFT code", "known_error": "In our tests on 74 crystals, none a known magnet or with a U, 83 quadrupole couplings lay typically 10% from the measured ones, but small ones can be far off, and in four salts with nearly degenerate d orbitals Fe's Mössbauer splittings were mostly 1.6 to 3 times too large."}, "notes": ["The gradients are for atoms at rest. Vzz is the tensor's principal value of largest size. A coupling is the size of eQVzz/h, for the isotope's tabulated quadrupole moment Q (Stone, IAEA, INDC(NDS)-0833, 2021).", "The gradient at Ni is less sure than the known error says. In our repeats of gradients over 0.3 × 10²¹ V/m² that passed our other checks, our DFT code's and VASP's sizes differed by over a quarter at 17 of 48 sites of Ni and 12 of 44 of Ir, against 4% of all others.", "The gradients are those of the magnetic state, whose order, uneven filling of the orbitals or slight distortion can give a site a gradient or an asymmetry that the structure's symmetry forbids. Where it makes a site's atoms differ, the largest is given. An NQR line leaves out the hyperfine field of that order, which would split it.", "The remaining notes are on the crystal's structure and ground state.", "In our tests on five chlorides and bromides, the gap in r²SCAN with a U was up to 1.5 eV too narrow. We have tested no fluoride, whose gap may be several eV too narrow.", "r²SCAN+U can choose the wrong magnetic order, or give one to a crystal that really has none.", "Where Cu is beyond divalent, the gap and the moments can be false: r²SCAN with a U gave both to LaCuO₃, whose films are paramagnetic metals (Wang et al., arXiv:2504.07369, 2025)."], "caution": "Some of these results are doubtful; see the notes after them.", "structure": {"cell": {"a": 5.111, "c": 9.74}, "sites": [["Na", "2b", 0, 0, 0], ["Cu", "2c", "1/3", "2/3", 0.25], ["Ni", "2d", "2/3", "1/3", 0.25], ["F", "12i", 0.0161, 0.3677, 0.1421]], "relaxed_in": "r²SCAN+U (U = 3 eV on Cu and 2.4 eV on Ni)", "starting_structure": "a calculated one from the Alexandria database"}, "values": {"sites": {"Na": {"Vzz_1e21_V_per_m2": -0.25, "asymmetry": 0.0, "isotope": "23Na", "quadrupole_coupling_size_MHz": 0.636, "highest_NQR_line_MHz": 0.318}, "Cu": {"Vzz_1e21_V_per_m2": -0.164, "asymmetry": 0.0, "Vzz_axis": "along c", "isotope": "63Cu", "quadrupole_coupling_size_MHz": 0.873, "highest_NQR_line_MHz": 0.436}, "Ni": {"Vzz_1e21_V_per_m2": 0.41, "asymmetry": 0.0, "isotope": "61Ni", "quadrupole_coupling_size_MHz": 1.59, "highest_NQR_line_MHz": 0.795}, "F": {"Vzz_1e21_V_per_m2": 10.5, "asymmetry": 0.94}}}, "ground_state": {"method": "r²SCAN+U", "program": "our DFT code", "energy_above_hull_meV_per_atom": 0, "magnetic_order": "antiferromagnetic", "kind_of_order_is_decided_in_this_method": false}, "notes_on_the_results": {"notes": ["By Löwdin's projections, Cu's d orbitals hold 8.78 electrons, and dxy + dx²−y² − (dxz + dyz)/2 − dz² is −0.02, with z along the axis of Vzz. These counts move charge from anions to cations, so they compare only between sites with like neighbours, and to about 0.03 electron. A positive imbalance makes Vzz more positive, but uneven p orbitals, which aren't counted, often outweigh it.", "Where the asymmetry is near 1, Vzz's sign and axis say little.", "The remaining notes are on the crystal's structure and ground state.", "The magnetic order is undecided, since the lowest states are too close to rank with confidence."]}, "run_times": {"this_property": ["Our DFT code, r²SCAN+U single point with electric field gradients (18 atoms, 256 k-points, spin-polarised): 42 s on 16 vCPUs (Intel Xeon).", "Our DFT code, r²SCAN+U single point (18 atoms, 256 k-points, spin-polarised): 23 s on 16 vCPUs (AMD EPYC).", "Together these used 17 vCPU-minutes."]}}